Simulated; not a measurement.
{"formula": "KNa2ScCl6", "space_group": "R3", "property": "spin–orbit splittings at the band edges", "method": {"name": "r²SCAN with spin–orbit coupling", "program": "dft", "known_error": "In our tests on 11 semiconductors with no atom heavier than tellurium, r²SCAN's split-off energies were typically 5% under the measured ones (in Carrier and Wei, arXiv:cond-mat/0403409), while its gaps are usually too narrow, and its spin splittings have had only one test against measurement (Sakano et al., arXiv:1205.3005)."}, "notes": ["The bands, and so the gap, were made self-consistent with spin–orbit coupling, with no atom moved.", "Coordinates of k are in the reciprocal axes of the conventional cell.", "The remaining notes are on the crystal's structure and ground state.", "The gap of a halide in r²SCAN+rVV10 is typically 25 to 35% too narrow, by our tests."], "values": {"r²SCAN_gap_without_the_coupling_eV": 4.62, "r²SCAN_gap_with_the_coupling_eV": 4.6, "valence_top_at": "near k = (0.44, −0.22, 0.58)", "conduction_bottom_at": "near k = (0.36, −0.06, 0.25)", "valence_spin_splitting_meV": 29, "conduction_spin_splitting_meV": 14, "conduction_spin_splitting_coefficient_α_eV_Å": 0.07}, "structure": {"cell": {"a": 6.928, "c": 18.818}, "sites": [["K", "3a", 0, 0, 0], ["Na", "3a", 0, 0, 0.1953], ["Na", "3a", 0, 0, 0.7115], ["Sc", "3a", 0, 0, 0.5171], ["Cl", "9b", 0.0344, 0.3581, 0.1118], ["Cl", "9b", 0.0724, 0.7052, 0.2669]], "relaxed_in": "r²SCAN+rVV10", "starting_structure": "a calculated one from the Alexandria database"}, "ground_state": {"method": "r²SCAN+rVV10", "program": "dft", "energy_above_hull_meV_per_atom": 31, "magnetic_order": "none"}, "notes_on_the_results": {"notes": ["Without the coupling, the conduction edge at Γ has three levels within 73 meV. With it, the second pair of levels there lies 66 meV higher than the first, and the third 83 meV higher. The closest fit to one threefold level has a split-off energy of 23 meV. That doesn't count as a value, since unrelated levels can fit so small an energy by chance.", "Without the coupling, the valence edge isn't a threefold level that lies clear of the other bands, so it gets no split-off energy.", "Spins at the valence edge: the band's two branches lie 29 meV apart. The edge is a valley away from the k-points at which time reversal makes them meet, so it has no linear coefficient. Of such points the band comes nearest to the edge at the zone-boundary point k = (0, 0.5, 1), 20 meV lower, near which its branches part by 2αk, with α of 0.10 eV Å roughly along [1 3 0] and next to nothing across it.", "Spins at the conduction edge: the band's two branches lie 14 meV apart. The edge lies 0.200 Å⁻¹ from the zone-boundary point k = (0.5, 0, 0.5), where time reversal makes them meet, and 7.9 meV lower than the band there. Near that point they part by 2αk, with a linear coefficient α of 0.07 eV Å roughly along [3 2 0] and next to nothing across it. The spins keep mostly to one axis, roughly along [3 1 −1]. Their component along it makes up 99% of their squared length, with each direction of k weighted by its splitting squared. The points that are equivalent to it, or nearly, have other axes, and over them all the share is 41%. Rashba's pattern makes up 22% of the spins' squared length, with the same weights."]}, "run_times": {"this_property": ["r²SCAN single point, 2 runs (10 atoms): 13 s (50 k-points) and 16 s (162 k-points) on 4 vCPUs (Intel Xeon).", "r²SCAN single point with band energies, 3 runs (10 atoms, 50 k-points): from 17 s (bands at 41 k-points) to 23 s (bands at 49 k-points) on 4 vCPUs (Intel Xeon), summing to 57 s.", "r²SCAN+SOC single point with band energies (10 atoms, 50 k-points, with a search for the band edges over many further k-points): 19 s on 16 vCPUs (AMD EPYC).", "Together these used 11 vCPU-minutes."]}}